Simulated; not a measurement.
{"formula": "C13H9NO2", "space_group": "P2_1", "property": "band gap", "method": {"name": "HSE06, without phonons or spin–orbit coupling, but for the values that name the coupling", "program": "dft", "known_error": ""}, "notes": ["HSE06's band edges were sought on its k-mesh, at points where the ground state's bands lie at or near their edges, and where its own levels pointed to a narrower gap. So a place that symmetry doesn't fix is usually taken from those bands, and is only rough.", "Coordinates of k are in the reciprocal axes of the conventional cell."], "structure": {"cell": {"a": 7.941, "b": 4.698, "c": 12.836, "beta": 103.03}, "sites": [["C", "2a", 0.0289, 0, 0.1858], ["C", "2a", 0.0109, 0.7187, 0.891], ["C", "2a", 0.0795, 0.5828, 0.3431], ["C", "2a", 0.0972, 0.3808, 0.4243], ["C", "2a", 0.105, 0.4082, 0.7668], ["C", "2a", 0.1737, 0.8304, 0.921], ["C", "2a", 0.1979, 0.8726, 0.2145], ["C", "2a", 0.2176, 0.6507, 0.2965], ["C", "2a", 0.2536, 0.241, 0.4575], ["C", "2a", 0.2711, 0.5157, 0.7961], ["C", "2a", 0.3084, 0.7266, 0.8752], ["C", "2a", 0.3736, 0.5038, 0.3308], ["C", "2a", 0.3918, 0.2996, 0.4099], ["H", "2a", 0.0123, 0.8329, 0.5414], ["H", "2a", 0.0916, 0.2992, 0.0737], ["H", "2a", 0.2038, 0.9934, 0.9819], ["H", "2a", 0.2684, 0.0839, 0.5207], ["H", "2a", 0.372, 0.4357, 0.7595], ["H", "2a", 0.4336, 0.2542, 0.1235], ["H", "2a", 0.4786, 0.5544, 0.2927], ["H", "2a", 0.4893, 1.0096, 0.9536], ["H", "2a", 0.5121, 0.1842, 0.4354], ["O", "2a", 0.0783, 0.2075, 0.6878], ["O", "2a", 0.3199, 0.9409, 0.1738], ["N", "2a", 0.4715, 0.8264, 0.911]], "relaxed_in": "r²SCAN+rVV10", "starting_structure": "a measured one from the Crystallography Open Database"}, "values": {"band_gap_eV": 3.15, "gap_type": "direct", "valence_top_at": "near k = (0, 0.45, 0)", "conduction_bottom_at": "near k = (0, 0.45, 0)", "least_direct_gap_eV": 3.15, "band_gap_with_spin_orbit_eV": 3.15}, "ground_state": {"method": "r²SCAN+rVV10", "program": "dft", "energy_above_hull_meV_per_atom": 192, "band_gap_eV": 2.48, "magnetic_order": "none"}, "notes_on_the_results": {"notes": ["The valence bands are as high at the zone-boundary point k = (0, 0.5, 0.5), to within 0.01 eV.", "Spin–orbit coupling doesn't change the gap in r²SCAN on this structure, and so is taken not to change HSE06's.", "The remaining notes are on the crystal's structure and ground state.", "Its volume ends 6% smaller than in the measured structure from which it began. The calculation leaves out thermal and zero-point expansion."]}, "run_times": {"this_property": ["HSE06 single point with band energies (50 atoms, 30 k-points, bands at 8 k-points): 27 s on 32 vCPUs (AMD EPYC).", "r²SCAN single point, 2 runs (50 atoms): 10 s (24 k-points) and 15 s (80 k-points) on 16 vCPUs (AMD EPYC).", "r²SCAN single point with band energies, 3 runs (50 atoms, 24 k-points): from 15 s (bands at 24 k-points) to 23 s (bands at 73 k-points) on 16 vCPUs (AMD EPYC), summing to 59 s.", "r²SCAN+SOC single point with band energies (50 atoms, 24 k-points, with a search for the band edges over many further k-points): 1.7 min on 16 vCPUs (AMD EPYC).", "Together these used 64 vCPU-minutes.", "Of these, the runs added for a study of the band edges with spin–orbit coupling (methods run: r²SCAN, r²SCAN+SOC) used 50 vCPU-minutes.", "A calculation may also rest on runs that weren't added for it."]}}